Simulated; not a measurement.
{"series": "Knocking Mo, kicked with all its shared ligands, off a monolayer of MoS₂, along the normal, after a modification (S replaced by Cl)", "what_changes": "the coverage, and with it the site", "about": "These values are gathered from the members' own records, and the series may have further members that aren't given here. A pair of members is compared in the methods that have both. The methods disagree on it if two put it in opposite orders, each by more than any stated margin, and it's otherwise too close to tell if one is within that margin. Signs are counted likewise. A percentage is null where the mean size is within the margin. Agreement between methods doesn't show that they're right.", "quantities": [{"quantity": "the least kick that takes it off, in eV", "methods_and_checks": ["Molecular dynamics in r²SCAN in VASP, on few k-points, with each threshold found to within 3%. Where surfaces are compared, each has one site, chosen for its few bonds to the host, and beside a foreign atom if any is. It needn't be the easiest site. A group's atoms all get the same velocity, and the threshold for a recoil of just one of them could be quite different. A sample was searched again in other functionals. Three thresholds in r²SCAN were checked against electron-beam damage. A threshold's largest part is the energy to free an atom, which was checked by 24 elements' cohesive energies, without zero-point or spin–orbit terms. In r²SCAN those are a mean of 0.36 eV (6%) off, and the differences between elements 0.51 eV (25%), of which 94% have the right sign. The three thresholds meet the marks that were set beforehand, and those differences miss theirs, of 20%. Neither check has a surface of this sort, so it's unchecked."], "members": [{"member": "4 in the cell, or 2.9 per nm²: MoCl₂ from atom 17, with 8 bonds to Mo and S", "note": "It probably has to squeeze past another atom.", "r²SCAN": 12.8}, {"member": "12 in the cell, or 8.6 per nm²: MoCl₃ from atom 29, with 9 bonds to Mo and S", "note": "MoCl₂ leaves. Its own record lists doubts.", "r²SCAN": 12.5}]}, {"quantity": "the frozen removal energy, in eV", "methods_and_checks": ["In VASP, on few k-points. The energy to take the kicked atoms far away with every atom frozen, theirs and the slab's, as single points on the r²SCAN structure. The slab and the free atoms are each neutral, and each the lowest that a few starting spins led to. The other methods start from r²SCAN's electronic states, and only rVV10 has long-range dispersion. Nothing relaxes, so it's more than a desorption energy. It can't be measured."], "members": [{"member": "4 in the cell, or 2.9 per nm²: MoCl₂ from atom 17, with 8 bonds to Mo and S", "r²SCAN": 9.84, "r²SCAN+rVV10": 10.52, "PBEsol": 11.46, "RPBE": 8.2, "HSE06": 9.54}, {"member": "12 in the cell, or 8.6 per nm²: MoCl₃ from atom 29, with 9 bonds to Mo and S", "note": "Its own record lists doubts.", "r²SCAN": 11.11, "r²SCAN+rVV10": 11.95, "PBEsol": 12.42, "RPBE": 8.74, "HSE06": 10.65}], "agreement": {"margin": 0.1, "all methods": {"on_each_member's_sign": {"agree": 2, "disagree": 0}, "on_each_pair's_order": {"agree": 1, "disagree": 0}}, "r²SCAN+rVV10 against r²SCAN": {"on_each_member's_sign": {"agree": 2, "disagree": 0}, "on_each_pair's_order": {"agree": 1, "disagree": 0}, "mean_difference": 0.76, "mean_absolute_difference_as_percent_of_the_mean_size": 7.3, "mean_absolute_difference_in_changes_between_members_as_percent_of_their_mean_size": 12.6}, "PBEsol against r²SCAN": {"on_each_member's_sign": {"agree": 2, "disagree": 0}, "on_each_pair's_order": {"agree": 1, "disagree": 0}, "mean_difference": 1.47, "mean_absolute_difference_as_percent_of_the_mean_size": 14.0, "mean_absolute_difference_in_changes_between_members_as_percent_of_their_mean_size": 24.4}, "RPBE against r²SCAN": {"on_each_member's_sign": {"agree": 2, "disagree": 0}, "on_each_pair's_order": {"agree": 1, "disagree": 0}, "mean_difference": -2.0, "mean_absolute_difference_as_percent_of_the_mean_size": 19.1, "mean_absolute_difference_in_changes_between_members_as_percent_of_their_mean_size": 57.5}, "HSE06 against r²SCAN": {"on_each_member's_sign": {"agree": 2, "disagree": 0}, "on_each_pair's_order": {"agree": 1, "disagree": 0}, "mean_difference": -0.38, "mean_absolute_difference_as_percent_of_the_mean_size": 3.6, "mean_absolute_difference_in_changes_between_members_as_percent_of_their_mean_size": 12.6}}}]}